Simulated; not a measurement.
{"title": "Diffusion of Ni through Ru₂Al₃, by Al vacancies", "series": ["Guests in Ru₂Al₃, on the Al site", "Ni in intermetallic compounds, on a host atom's site"], "method": "Plane-wave PAW DFT in our DFT code, in a neutral periodic cell of the ideal crystal, of fixed size, at 0 K, with no zero-point energy or spin–orbit coupling. The learned potential PET-MAD-S 1.6 proposed starting structures, and gives none of the values. r²SCAN relaxed them with quicker settings: a 2×2×2 k-mesh, a smearing of 0.2 eV, coarser grids, larger cores for a host's late metals, and plane waves that fade out around 390 eV. r²SCAN's energies are single points at those structures, on a 5×5×5 mesh (interpolated from a coarser one) with that cutoff at 510 eV and a search for lower electronic and magnetic states, and are extrapolated from a smearing of 0.1 eV to none. PBEsol, RPBE and optB86b-vdW gave single points on the coarse mesh, with spin only where r²SCAN has moments and with those structures stretched to each one's own lattice, and take r²SCAN's correction for the mesh.", "search": "The potential found 30 forms and tried 85 paths between them. r²SCAN then made 28 relaxations, screened the saddles that could matter by single points, and made 7 climbing-image elastic bands, from bent starts. No saddle's vibrations were calculated. The search allows one vacancy, within 5.0 Å of the guest, and at most one host atom on a wrong site, so it leaves out clusters of vacancies. This is diffusion through the perfect lattice, while in a real film grain boundaries are often much faster.", "definitions": "The migration barrier is the highest saddle of the lowest path found on which the guest can travel without end, over the defect's lowest form. The pair has to travel as a whole, so the vacancy must also get round the guest, or leave it and come back. A binding energy is positive where the two attract. The activation energies are the highest saddle over the lone guest on its site, with and without the cost of making the vacancy, and hold at low temperature while few guests are paired. But where a vacancy costs less than the binding energy, most guests on these sites are paired in equilibrium, so the one with equilibrium vacancies counts from the pair, and equals the migration barrier. Clusters aren't allowed for. A guest that prefers another sort of site has to pay that difference too. A removed host atom goes to a reservoir at either of two limits. Each is where the host meets that pure element (hexagonal close-packed Ru; face-centred cubic Al) or, if that comes first, where the other element's vacancies cost nothing. Each method has its own limits, which are named as in r²SCAN. These are outer bounds, which ignore antisites, the host's other compounds and any that the guest would form. A relaxation volume is by how much the defect would swell the crystal at a fixed shape (which the bulk modulus also assumes), and directions are on the conventional cell's three axes.", "known_errors": "Against measurements, the main method's activation energies with equilibrium vacancies, taken at a pure element's chemical potential or midway between the two and not at these records' narrower limits, were 51% off on average (2.25 eV, and at worst 101% too high, for Mo in MoSi₂) for 10 cases in TiC, ZrC, NbC, NiAl, MoSi₂, TiSi₂, CoSi₂ and TiN, and 9 were too high. That misses our mark for the values. The other functionals erred alike. The cell's size and the search's limits explain a part. The rest, which wasn't tested, is probably that real samples are off stoichiometry, and diffuse by clusters of defects or along boundaries. So diffusion in a real film may be many decades faster. The barrier wasn't checked apart from the other terms. In tests, a final mesh 1.6 times as dense moved 9 barriers by 0.01 eV on average (0.4% of their size, and 0.03 eV at most), and 21 vacancies' formation energies by 0.03 eV on average (1.4% of their size, and 0.13 eV at most). Cells of twice the size moved 14 barriers by 0.09 eV on average (3.0% of their size, and 0.39 eV at most), and 12 vacancies' formation energies by 0.07 eV on average (2.3% of their size, and 0.29 eV at most). VASP in our DFT code's place moved 7 barriers by 0.01 eV on average (0.3% of their size, and 0.02 eV at most), and 4 vacancies' formation energies by 0.01 eV on average (0.3% of their size, and 0.02 eV at most). The search can miss a lower path or form. Of 53 routes that a test searched again, twice as hard and with other potentials, 4 ended with a saddle or a resting form over 0.1 eV lower, and 2 with one that much higher, by up to 23% of the barrier. Binding energies are less sure in proportion. The denser mesh moved 7 of them by 0.03 eV on average (9% of their size, and 0.06 eV at most), and the larger cells moved 10 by 0.04 eV (10%, and 0.14 eV at most).", "doubts": ["Some of these results are doubtful; see the notes after them."], "host": {"name": "Ru₂Al₃", "structure": "Os₂Al₃ type", "space_group": "I4/mmm (139)", "r²SCAN lattice constants, Å": [3.077, 3.077, 14.287], "r²SCAN bulk modulus, GPa": 194, "supercell": "125 sites, at least 13.01 Å from their images", "formation energy, eV per atom": {"r²SCAN": -0.77, "PBEsol": -0.67, "RPBE": -0.67, "optB86b-vdW": -0.67}, "r²SCAN mean Bader charges, e": {"Ru": -2.96, "Al": 1.98}, "r²SCAN chemical potentials, in eV from the pure elements'": {"Ru-rich": {"Ru": 0.0, "Al": -1.28}, "Al-rich": {"Ru": -1.92, "Al": 0.0}}}, "values": {"vacancy's formation energy, eV": {"against pure Al": {"r²SCAN": 3.28, "PBEsol": 3.15, "RPBE": 2.9, "optB86b-vdW": 2.98}, "Ru-rich": {"r²SCAN": 2.0, "PBEsol": 2.03, "RPBE": 1.77, "optB86b-vdW": 1.87}, "Al-rich": {"r²SCAN": 3.28, "PBEsol": 3.15, "RPBE": 2.9, "optB86b-vdW": 2.98}}, "activation energy with equilibrium vacancies, eV": {"Ru-rich": {"r²SCAN": 2.89, "PBEsol": 2.8, "RPBE": 2.5, "optB86b-vdW": 2.61}, "Al-rich": {"r²SCAN": 4.17, "PBEsol": 3.92, "RPBE": 3.62, "optB86b-vdW": 3.72}}, "binding energy of the lowest pair, eV": {"r²SCAN": 0.08, "PBEsol": 0.1, "RPBE": 0.08, "optB86b-vdW": 0.08}, "activation energy at a fixed concentration of vacancies, eV": {"r²SCAN": 0.89, "PBEsol": 0.77, "RPBE": 0.73, "optB86b-vdW": 0.74}, "the path's highest hop that moves the guest": {"in which": "the guest moves 2.19 Å", "its top over the lowest pair, eV": {"r²SCAN": 0.49, "RPBE": 0.35, "optB86b-vdW": 0.38}}, "directions": "That barrier is for travel within the (0 0 1) plane or any equivalent. A vacancy that goes further than 5.0 Å from the guest wasn't tried, and might open more directions at that barrier.", "migration barrier in all three dimensions (an upper bound), eV": {"r²SCAN": 2.55, "PBEsol": 2.48, "RPBE": 2.27, "optB86b-vdW": 2.32}}, "the lowest form, in r²SCAN": {"form": "The guest is on a site of Al, 0.14 Å from its centre. Empty site: Al (3.1 Å from the guest).", "guest's nearest atoms' distances, Å": {"Al": [2.52, 2.52, 2.54, 2.54, 2.92, 3.01, 3.02, 3.07], "Ru": [2.53, 2.53, 2.58, 2.58, 2.87]}, "guest's Bader charge, e": -0.7, "guest's Bader volume, Å³": 14.2, "guest's moment, μB": 0.71, "relaxation volume, Å³": -9.9, "atoms around the guest (x y z from it, Å)": "Al 1.55 1.38 -1.42; Al 1.55 -1.39 -1.42; Ru 1.56 1.43 1.39; Ru 1.56 -1.43 1.39; Al -1.47 1.47 -1.46; Al -1.47 -1.47 -1.46; Ru -1.53 1.52 1.42; Ru -1.53 -1.53 1.41; Ru 0.01 0.00 -2.87; Al -0.03 0.00 2.92; Al 0.03 3.01 0.14; Al 0.03 -3.01 0.14; Al -3.06 0.00 0.15"}, "the highest saddle, in r²SCAN": {"on a hop in which": "an atom of Al moves 2.41 Å", "that atom's nearest atoms' distances, Å": {"Ru": [2.44, 2.48, 2.94, 3.1], "Ni": [2.44], "Al": [2.54, 2.63, 2.64, 3.16]}, "guest's nearest atoms' distances, Å": {"Al": [2.44, 2.52, 2.55, 2.68, 2.85, 2.9, 3.03, 3.13], "Ru": [2.53, 2.53, 2.6, 2.64, 2.84]}, "guest's Bader charge, e": -0.65, "guest's Bader volume, Å³": 14.1, "guest's moment, μB": 0.71, "relaxation volume, Å³": -9.1, "atoms around the guest (x y z from it, Å)": "Al 2.27 -0.63 -0.61; Al -1.46 -1.41 -1.50; Ru -1.51 -1.46 1.41; Ru 1.59 1.50 1.29; Al -1.42 1.52 -1.47; Ru -1.51 1.60 1.40; Ru 1.55 -1.47 1.56; Al 1.52 1.62 -1.50; Ru 0.09 0.04 -2.84; Al 0.13 -2.85 0.07; Al 0.00 0.10 2.90; Al -3.03 0.07 0.13; Al 0.03 3.12 0.14"}, "path": {"about": "Energies here are r²SCAN's with the quicker settings, over form A, which is the lowest with the final ones. These hops can be repeated without end, and each round advances the guest by 1.54 Å along [0 1 0] on average.", "forms": {"A": {"energy, eV": 0.0, "form": "The guest is on a site of Al, 0.14 Å from its centre. Empty site: Al (3.1 Å from the guest)."}, "B": {"energy, eV": 0.3, "form": "The guest is on a site of Al, 0.26 Å from its centre. Empty site: Al (2.4 Å from the guest)."}}, "hops": [{"from": "A", "to": "B", "in which": "an atom of Al moves 2.41 Å", "top, eV": 0.97}, {"from": "B", "to": "B", "in which": "the guest moves 2.19 Å", "top, eV": 0.49}, {"from": "B", "to": "A", "in which": "an atom of Al moves 2.41 Å", "top, eV": 0.97}]}, "notes_on_the_results": {"doubts": ["A host atom's hop limits the path, and atoms can take wrong sites well under its top. Cycles with two host atoms on wrong sites weren't tried, so the barrier is an upper bound."]}, "run_times": ["r²SCAN relaxation of the perfect supercell, in our DFT code (125 atoms): 48 s on 16 vCPUs (AMD EPYC).", "r²SCAN single points at the full cutoff, on the fine mesh with a search for lower electronic states, and on the coarse mesh, in our DFT code, 10 runs (124 to 125 atoms): 32 to 45 s each on one H100.", "single points in PBEsol, RPBE, optB86b-vdW, in our DFT code, 4 runs (124 to 125 atoms): 14 to 122 s each on one H100.", "relaxations of a reference crystal or molecule in each functional, in our DFT code, 8 runs (1 to 5 atoms): 6 to 80 s each on 8 vCPUs (AMD EPYC, AMD EPYC 9755, Intel Xeon).", "a search for forms and paths with the learned potential PET-MAD-S 1.6, which only proposes structures (124 atoms): 888 s on 8 vCPUs (Intel Xeon).", "a stretch of the search for the lowest path, which is many r²SCAN relaxations and elastic bands, in our DFT code (124 atoms): 373 s on one H100.", "a search for single sites' forms with the learned potential PET-MAD-S 1.6, which only proposes structures, 2 runs (124 to 125 atoms): 222 to 643 s each on 4 vCPUs (AMD EPYC).", "r²SCAN relaxations of one site, in our DFT code, 2 runs (124 to 125 atoms): 258 to 557 s each on 8 vCPUs (AMD EPYC, AMD EPYC 9755)."]}